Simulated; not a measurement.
{"formula": "Ag2TeF6", "space_group": "P4_2/mnm", "property": "Seebeck coefficient against doping and temperature", "of": {"carriers": "electrons"}, "method": {"name": "Boltzmann equation at a constant relaxation time, on r²SCAN's bands with spin–orbit coupling", "program": "The DFT code and BoltzTraP2 26.3.1", "known_error": "In our only tests with gaps over 1 eV in r²SCAN, on three oxides and TiCoSb, whose gaps reach 2.2 eV, it fell short of all 14 measured coefficients, typically by a third. Our checks add no k-points between the lines that a note describes, so a value can occasionally be off by several times what they show, above all where many bands cross near an edge, as in a supercell."}, "notes": ["Each mass is that of one parabolic band with as many electrons and the same conductivity or Seebeck coefficient.", "While one sign of carrier conducts, the coefficient depends on how the relaxation time changes with energy, and not on its length. The second set of values has scattering in proportion to the density of states, which in doped crystals missed measurements by more, nearly always falling short, and sometimes had the wrong sign.", "The highest power factor is sought among the dopings of 10¹⁷ to 10²¹ per cm³ that give the coefficient the carriers' own sign, and leave the Fermi level within 0.5 eV of the gap.", "Doping only moves the Fermi level in the static crystal's bands, which is crude at 10²¹ per cm³. Phonon drag and polarons are left out, and whether the crystal can be so doped or so heated isn't calculated.", "The remaining notes are on the crystal's structure and ground state.", "r²SCAN puts Cu's and Ag's filled d levels too high, so such a compound's gap is typically 1 to 2 eV too narrow, and can close."], "caution": "Some of these results are doubtful; see the notes after them.", "values": {"net_doping_per_cm3": [1e+18, 1e+19, 1e+20, 1e+21], "seebeck_coefficient_microvolt_per_K": {"300 K": [-694, -496, -298, -110], "600 K": [-756, -557, -359, -162], "900 K": [-784, -586, -387, -188]}, "seebeck_coefficient_with_scattering_by_density_of_states_microvolt_per_K": {"300 K": [-666, -467, -272, -88], "600 K": [-730, -532, -334, -139], "900 K": [-770, -571, -373, -178]}, "seebeck_coefficient_by_axis_microvolt_per_K": {"a": {"300 K": [-695, -497, -299, -110], "600 K": [-755, -556, -358, -161], "900 K": [-783, -585, -386, -187]}, "c": {"300 K": [-654, -456, -263, -131], "600 K": [-781, -583, -387, -207], "900 K": [-818, -620, -422, -225]}}, "conductivity_over_relaxation_time_1e18_per_ohm_m_s": {"300 K": [0.016, 0.16, 1.6, 14], "600 K": [0.013, 0.13, 1.3, 12], "900 K": [0.011, 0.11, 1.1, 9.7]}, "conductivity_over_relaxation_time_by_axis_1e18_per_ohm_m_s": {"a": {"300 K": [0.023, 0.23, 2.3, 21], "600 K": [0.019, 0.19, 1.9, 17], "900 K": [0.015, 0.15, 1.5, 14]}, "c": {"300 K": [0.0014, 0.014, 0.13, 0.91], "600 K": [0.0011, 0.011, 0.11, 1.1], "900 K": [0.001, 0.01, 0.1, 1.0]}}, "fermi_level_above_the_conduction_band_bottom_eV": {"300 K": [-0.15, -0.09, -0.03, 0.06], "600 K": [-0.35, -0.23, -0.11, 0.03], "900 K": [-0.57, -0.39, -0.21, -0.01]}, "conductivity_mass_in_electron_masses": {"300 K": [1.8, 1.8, 1.8, 2.0], "600 K": [2.2, 2.2, 2.2, 2.4], "900 K": [2.6, 2.7, 2.7, 2.9]}, "seebeck_mass_in_electron_masses": {"300 K": [4.7, 4.7, 4.7, 4.1], "600 K": [3.8, 3.8, 3.8, 3.4], "900 K": [3.2, 3.2, 3.1, 2.9]}, "highest_power_factor_over_relaxation_time_1e10_W_per_m_K2_s": {"300 K": 20, "600 K": 32, "900 K": 34}, "doping_at_that_power_factor_per_cm3": {"300 K": 5e+20, "600 K": 8e+20, "900 K": 1e+21}, "seebeck_coefficient_at_that_power_factor_microvolt_per_K": {"300 K": -167, "600 K": -182, "900 K": -191}, "gap_of_these_bands_eV": 2.82}, "structure": {"cell": {"a": 5.33, "c": 10.876}, "sites": [["Ag", "4e", 0, 0, 0.3356], ["Te", "2a", 0, 0, 0], ["F", "4f", 0.2758, 0.2758, 0], ["F", "8j", 0.3163, 0.3163, 0.3567]], "relaxed_in": "r²SCAN", "starting_structure": "a calculated one from the Open Quantum Materials Database"}, "ground_state": {"method": "r²SCAN", "program": "dft", "energy_above_hull_meV_per_atom": 91, "magnetic_order": "none"}, "notes_on_the_results": {"notes": ["The bands have a gap of 2.82 eV, against a gap of 2.92 eV without spin–orbit coupling.", "Within 0.3 eV of their bottom, the conduction bands have minima at R (2 valleys, shared by 2 bands) and at Γ (one valley, 0.11 eV higher). Valleys with a barrier of under 15 meV between them count as one. Where two bands cross, the interpolation can make the crossing look like a valley.", "The sums count the calculated bands' states within 1.2 eV of the band edges, with BoltzTraP2's limit on the Fermi function's argument (fd._FD_XMAX) set to 60. For the second set, our script finds the mean squared velocity at each energy in bins of 0.005 meV, on up to eight randomly shifted k-meshes.", "BoltzTraP2 interpolated the bands from 387 k-points that symmetry leaves distinct, and misses further points near the edges by about 1 meV. The crystal's lattice planes lie up to 10.9 Å apart, so each k-point near a band edge was put on a line of 16 across the zone, at right angles to those planes. As a check, the sums were repeated with lines of half as many, and with a Fourier series that is smoother from one line to the next, each time with other random shifts. That changes the given tables of Seebeck coefficients and conductivities by 2% or less, with a coefficient's size taken as at least 86 μV/K and at most 500.", "The values without an axis are for grains of all orientations side by side. It can conduct under 5% as well along c as it does at best, so the coefficient there is of little use."]}, "run_times": {"this_property": ["r²SCAN+SOC single point with band energies, 3 runs (18 atoms, 36 k-points): from 11 s (bands at 4 k-points) to 69 s (bands at 110 k-points) on 16 vCPUs (Intel Xeon), summing to 95 s.", "r²SCAN+SOC single point with band energies, 2 runs (18 atoms, 36 k-points): 80 s (bands at 148 k-points) and 2.7 min (bands at 147 k-points) on 16 vCPUs (Intel Xeon).", "BoltzTraP2, band interpolation and Boltzmann transport, 3 runs (18 atoms, 14 bands): from 16 s to 19 s (both of those: 387 irreducible k-points) on 4 vCPUs (AMD EPYC), summing to 53 s.", "BoltzTraP2, band interpolation and search for valleys (18 atoms, 14 bands, 98 irreducible k-points): 2 s on 4 vCPUs (Intel Xeon).", "Together these used 94 vCPU-minutes."]}}